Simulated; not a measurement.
{"formula": "CuMnTe4", "space_group": "P2_1/c", "property": "electric field gradients and quadrupole couplings", "method": {"name": "r²SCAN+rVV10", "program": "dft", "known_error": "In our tests on 74 crystals, none a known magnet or with a U, 83 quadrupole couplings lay typically 10% from the measured ones, but small ones can be far off, and in four salts with nearly degenerate d orbitals Fe's Mössbauer splittings were mostly 1.6 to 3 times too large."}, "notes": ["The gradients are for atoms at rest. Vzz is the tensor's principal value of largest size. A coupling is the size of eQVzz/h, for the isotope's tabulated quadrupole moment Q (Stone, IAEA, INDC(NDS)-0833, 2021). A site's number counts its element's sites in the structure's order.", "Spin–orbit coupling is left out, which can move the gradients at and beside Te. In our tests it moved some heavy elements' by next to nothing, and Bi's in Bi₂Se₃ by over half.", "The gradients are those of the magnetic state, whose order, uneven filling of the orbitals or slight distortion can give a site a gradient or an asymmetry that the structure's symmetry forbids. Where it makes a site's atoms differ, the largest is given. An NQR line leaves out the hyperfine field of that order, which would split it.", "The remaining notes are on the crystal's structure and ground state.", "r²SCAN+rVV10 can give a metal moments that are too large, or that the real one lacks, and can choose the wrong order."], "caution": "Some of these results are doubtful; see the notes after them.", "values": {"sites": {"Cu": {"Vzz_1e21_V_per_m2": 0.49, "asymmetry": 0.77, "Vzz_axis": "at 74° to its shortest bond (to Te)", "isotope": "63Cu", "quadrupole_coupling_size_MHz": 2.59, "highest_NQR_line_MHz": 1.42}, "Mn": {"Vzz_1e21_V_per_m2": 0.89, "asymmetry": 0.91, "isotope": "55Mn", "quadrupole_coupling_size_MHz": 7.13, "highest_NQR_line_MHz": 1.91}, "Te1": {"Vzz_1e21_V_per_m2": 50.5, "asymmetry": 0.1}, "Te2": {"Vzz_1e21_V_per_m2": 53.1, "asymmetry": 0.03}}}, "structure": {"cell": {"a": 6.718, "b": 6.733, "c": 6.735, "beta": 89.88}, "sites": [["Cu", "2a", 0, 0, 0], ["Mn", "2d", 0.5, 0, 0.5], ["Te", "4e", 0.1144, 0.1215, 0.6214], ["Te", "4e", 0.3739, 0.6163, 0.6155]], "relaxed_in": "r²SCAN+rVV10", "starting_structure": "a guess, made by putting other elements into another crystal's structure, and relaxing or resizing it with learned potentials"}, "ground_state": {"method": "r²SCAN+rVV10", "program": "dft", "energy_above_hull_meV_per_atom": 21, "magnetic_order": "ferromagnetic"}, "notes_on_the_results": {"notes": ["At Cu, a coarser mesh of k-points changes the gradient by 16%.", "By Löwdin's projections, Cu's d orbitals hold 9.75 electrons, and dxy + dx²−y² − (dxz + dyz)/2 − dz² is 0.00, with z along the axis of Vzz. These counts move charge from anions to cations, so they compare only between sites with like neighbours, and to about 0.03 electron. A positive imbalance makes Vzz more positive, but uneven p orbitals, which aren't counted, often outweigh it.", "At Mn, Te1 and Te2, a coarser mesh of k-points may change the gradient by up to a quarter, or by 0.04 × 10²¹ V/m² where it is small.", "Where the asymmetry is near 1, Vzz's sign and axis say little."]}, "run_times": {"this_property": ["r²SCAN+rVV10 single point with electric field gradients, 2 runs (12 atoms, spin-polarised): 2.6 min (288 k-points) and 5.3 min (600 k-points) on 16 vCPUs (Intel Xeon).", "r²SCAN+rVV10 single point (12 atoms, 288 k-points, spin-polarised): 2.6 min on 16 vCPUs (Intel Xeon).", "Together these used 2.8 vCPU-hours."]}}